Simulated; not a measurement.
{"formula": "YRh3As", "space_group": "I4mm", "property": "relaxed structure and formation energy", "method": {"name": "r²SCAN", "program": "dft", "known_error": "On compounds other than oxides and halides in our tests, it missed measured formation enthalpies by 0.06 eV per atom and volumes by 1.6% on average. Its competing phases and elements may have used any of our builds. Put on one zero, their energies agreed within 0.13 meV per atom in nine of ten, but about one magnetic run in fifty ended in another state."}, "notes": ["A learned potential took the relaxation's first steps, and DFT finished it. No distortion of lower symmetry was looked for, except any that an order of spins or orbitals brings, so the crystal may be unstable against one.", "The hull is built from a list of measured and predicted phases of these elements, in the same method. Most of those were relaxed by a learned potential and then loosely by DFT, which in a few left the potential's cell as it was.", "In our tests the cohesive energies of 22 transition metals missed by 0.4 eV per atom on average, and a compound carries its elements' errors in proportion.", "The states at the Fermi level are averaged over about 0.1 eV.", "A label such as Rh1 counts that element's sites, in the structure's order.", "The formation energy is relative to hcp Y (ferromagnetic in r²SCAN, unlike the real metal; the moments lower that metal by about 40 meV per Y atom), fcc Rh and black As (not its usual form).", "Our list of phases has no other structure of this formula, so none was compared."], "structure": {"cell": {"a": 3.993, "c": 10.805}, "sites": [["Y", "2a", 0, 0, 0], ["Rh", "2a", 0, 0, 0.4176], ["Rh", "4b", 0, 0.5, 0.2543], ["As", "2a", 0, 0, 0.6312]], "relaxed_in": "r²SCAN", "before_relaxation": {"source": "a calculated one from the Alexandria database", "space_group": "I4mm", "cell": {"a": 4.026, "c": 10.908}, "sites": [["Y", "2a", 0, 0, 0], ["Rh", "2a", 0, 0, 0.4186], ["Rh", "4b", 0, 0.5, 0.2553], ["As", "2a", 0, 0, 0.6318]]}}, "values": {"formation_energy_eV_per_atom": -0.774, "energy_above_hull_meV_per_atom": 39, "cohesive_energy_eV_per_atom": 5.44, "band_gap_eV": 0.0, "states_at_fermi_level_per_eV_per_atom": 0.46, "unenhanced_sommerfeld_coefficient_mJ_per_K2_per_mol_of_atoms": 1.09, "density_g_per_cm3": 9.11, "volume_Å3_per_atom": 17.23, "magnetic_order": "none", "dimensions_of_bonding": 3, "is_polar": true, "nearest_neighbours_Å": {"Rh–As": 2.31, "Y–Rh": 2.96}, "neighbours": {"Y": "12 Rh (4 at 2.96, 4 at 3.32 and 4 at 3.40 Å) and 4 As at 3.16 Å [1 more As at 3.98 Å]", "Rh1": "1 As at 2.31 Å, 4 Rh at 2.66 Å and 4 Y at 2.96 Å", "Rh2": "2 As at 2.40 Å (113° apart), 6 Rh (2 at 2.66 and 4 at 2.82 Å) and 4 Y (2 at 3.32 and 2 at 3.40 Å)", "As": "5 Rh (1 at 2.31 and 4 at 2.40 Å) and 4 Y at 3.16 Å"}, "shortest_distances_of_other_pairs_Å": {"Y–Y": 3.99}, "lowest_mixture_of_other_formulas": [{"formula": "Y3Rh7As4", "space_group": "C2/m", "share_of_atoms": 0.7, "formation_energy_eV_per_atom": -0.99, "structure_is_from": "Alexandria"}, {"formula": "YRh3", "space_group": "P6_3/mmc", "share_of_atoms": 0.2, "formation_energy_eV_per_atom": -0.598, "structure_is_from": "the Materials Project"}, {"formula": "Rh", "share_of_atoms": 0.1}], "energy_above_that_mixture_meV_per_atom": 39}, "notes_on_the_results": {"notes": ["Through its 4 As, Y shares edges with 4 Y, and corners with 4 Y (Y–As–Y 127°). That count leaves out Rh.", "No lower state came from starting with parallel spins."]}, "run_times": {"relaxation_and_ground_state": ["The learned potential PET-MAD, first guess at the structure, which DFT may not use (5 atoms): 10 s on 4 vCPUs (Intel Xeon).", "r²SCAN single point, 5 runs (5 atoms): from 8 s (400 k-points, light settings) to 15 s (972 k-points) on 4 vCPUs (AMD EPYC), summing to 59 s.", "r²SCAN relaxation, 2 runs (5 atoms): 21 s (512 k-points, 5 steps) and 22 s (972 k-points, 3 steps) on 4 vCPUs (AMD EPYC).", "r²SCAN single point with band energies (5 atoms, 512 k-points, bands at 210 k-points): 16 s on 4 vCPUs (AMD EPYC).", "Together these used 8.5 vCPU-minutes."]}}